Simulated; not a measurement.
{"formula": "Tl3Mo10O30", "space_group": "C2/m", "property": "relaxed structure and formation energy", "method": {"name": "r²SCAN+U (U = 2.7 eV on Mo)", "program": "our DFT code", "known_error": "On oxides and halides with a U in our tests, it missed measured formation enthalpies by 0.03 eV per atom and volumes by 1% on average. Its competing phases and elements may have used any of our builds. Put on one zero, their energies agreed within 0.13 meV per atom in nine of ten, but about one magnetic run in fifty ended in another state."}, "notes": ["A learned potential took the relaxation's first steps, and DFT finished it. No distortion of lower symmetry was looked for, except any that an order of spins or orbitals brings, so the crystal may be unstable against one.", "The values with spin–orbit coupling rest on a further run, with no atom moved and the spins started along c. All the others leave it out. In our tests on six compounds, our DFT code and VASP differed by 0.01 eV per atom on average in the coupling's effect on the formation energy.", "The hull is built from a list of measured and predicted phases of these elements, in the same method. Most of those were relaxed by a learned potential and then loosely by DFT, which in a few left the potential's cell as it was.", "The energies of the metals with a U, and of O₂, F₂ and Cl₂, each have a shift that is fitted to measured formation enthalpies.", "A label such as Tl1 counts that element's sites, in the structure's order.", "The formation energy is relative to hcp Tl, Mo's fitted energy and O₂'s fitted energy.", "Our list of phases has no other structure of this formula, so none was compared.", "r²SCAN+U can choose the wrong magnetic order, or give one to a crystal that really has none."], "caution": "Some of these results are doubtful; see the notes after them.", "values": {"formation_energy_eV_per_atom": -1.848, "energy_above_hull_meV_per_atom": 16, "band_gap_eV": 0.0, "states_at_fermi_level_per_eV_per_atom": 0.013, "unenhanced_sommerfeld_coefficient_mJ_per_K2_per_mol_of_atoms": 0.03, "density_g_per_cm3": 5.43, "volume_Å3_per_atom": 14.59, "magnetic_order": "ferromagnetic", "kind_of_order_is_decided_in_this_method": false, "net_moment_μB_per_formula_unit": 1.0, "formation_energy_with_spin_orbit_eV_per_atom": -1.834, "band_gap_with_spin_orbit_eV": 0.0, "states_at_fermi_level_with_spin_orbit_per_eV_per_atom": 0.013, "dimensions_of_bonding": 3, "is_polar": false, "nearest_neighbours_Å": {"Mo–O": 1.68, "Tl–O": 2.64}, "neighbours": {"Tl1": "10 O (4 at 2.94, 2 at 3.01 and 4 at 3.31 Å) [2 more O at 3.85 Å]", "Tl2": "7 O at 2.64 to 3.09 Å [1 more O at 3.55 Å]", "Mo1": "6 O (2 at 1.70 to 1.72, 2 at 1.95 and 2 at 2.28 to 2.30 Å, the nearest two 105° apart) [MoO₆ octahedron, uneven bonds, angles 73 to 105°]", "Mo2": "6 O (5 at 1.69 to 2.05 and 1 at 2.34 Å) [MoO₆ octahedron, uneven bonds, angles 73 to 110°]", "Mo3": "6 O (1 at 1.68, 4 at 1.89 to 1.97 and 1 at 2.44 Å) [MoO₆ octahedron, uneven bonds, angles 71 to 104°]", "O1, O2 and O3": "2 Mo at 1.87 to 1.91 Å (159 to 180° apart)", "O4": "1 Mo at 1.70 Å and 1 Tl at 3.01 Å (Mo–O–Tl 151°)", "O5": "1 Mo at 1.72 Å and 1 Tl at 2.64 Å (Mo–O–Tl 144°)", "O6, O7 and O8": "3 Mo (2 at 1.92 to 1.97 and 1 at 2.28 to 2.34 Å, the nearest two 144 to 162° apart)", "O9 and O10": "1 Mo at 1.68 to 1.69 Å and 2 Tl at 2.94 to 3.31 Å", "O11": "3 Mo (1 at 1.95, 1 at 2.05 and 1 at 2.44 Å, the nearest two 106° apart) and 1 Tl at 2.85 Å"}, "shortest_distances_of_other_pairs_Å": {"Mo–Mo": 3.19}, "lowest_mixture_of_other_formulas": [{"formula": "Tl2Mo4O13", "space_group": "Pbca", "share_of_atoms": 0.663, "formation_energy_eV_per_atom": -1.82, "structure_is_from": "the Materials Project"}, {"formula": "Mo9O26", "space_group": "P2/c", "share_of_atoms": 0.254, "formation_energy_eV_per_atom": -1.916, "structure_is_from": "the Materials Project"}, {"formula": "MoO2", "space_group": "P4_2/mnm", "share_of_atoms": 0.083, "formation_energy_eV_per_atom": -2.052, "structure_is_from": "the Materials Project"}], "energy_above_that_mixture_meV_per_atom": 16}, "structure": {"cell": {"a": 18.755, "b": 7.549, "c": 10.188, "beta": 119.52}, "sites": [["Tl", "2a", 0, 0, 0], ["Tl", "4i", 0.3121, 0, 0.7646], ["Mo", "4i", 0.2757, 0, 0.3281], ["Mo", "8j", 0.0773, 0.2435, 0.4571], ["Mo", "8j", 0.1393, 0.2509, 0.8446], ["O", "4e", 0.25, 0.25, 0], ["O", "4i", 0.0767, 0, 0.4907], ["O", "4i", 0.1419, 0, 0.8268], ["O", "4i", 0.1843, 0, 0.1645], ["O", "4i", 0.2509, 0, 0.4695], ["O", "4i", 0.3429, 0, 0.1904], ["O", "4i", 0.4107, 0, 0.5079], ["O", "8j", 0.0399, 0.2578, 0.6448], ["O", "8j", 0.0904, 0.28, 0.9438], ["O", "8j", 0.0968, 0.238, 0.3119], ["O", "8j", 0.1846, 0.2583, 0.6577]], "relaxed_in": "r²SCAN+U (U = 2.7 eV on Mo)", "before_relaxation": {"source": "a calculated one from the Materials Project", "space_group": "C2/m", "cell": {"a": 19.328, "b": 7.694, "c": 10.456, "beta": 120.12}, "sites": [["Tl", "2a", 0, 0, 0], ["Tl", "4i", 0.3115, 0, 0.7593], ["Mo", "4i", 0.2784, 0, 0.3281], ["Mo", "8j", 0.0762, 0.2443, 0.4597], ["Mo", "8j", 0.1404, 0.2503, 0.843], ["O", "4e", 0.25, 0.25, 0], ["O", "4i", 0.0765, 0, 0.4874], ["O", "4i", 0.1431, 0, 0.8277], ["O", "4i", 0.1858, 0, 0.1678], ["O", "4i", 0.2556, 0, 0.4701], ["O", "4i", 0.3431, 0, 0.1909], ["O", "4i", 0.4129, 0, 0.506], ["O", "8j", 0.041, 0.2551, 0.6442], ["O", "8j", 0.0922, 0.2784, 0.9419], ["O", "8j", 0.0955, 0.2433, 0.3154], ["O", "8j", 0.1837, 0.2575, 0.6591]]}}, "notes_on_the_results": {"notes": ["The states at the Fermi level are averaged over about 0.1 eV. The mesh of k-points doesn't resolve so few, so they and the Sommerfeld coefficient are only rough.", "Through its 10 O, Tl1 shares edges with 4 Tl, and corners with 10 Mo. Through its 7 O, Tl2 shares edges with 2 Tl, and corners with 11 Mo. Through its 6 O, Mo1 shares edges with 4 Mo, and corners with 4 Tl. Through its 6 O, Mo2 shares edges with 3 Mo, and corners with 3 Tl and 3 Mo (Mo–O–Mo 144 to 162°). Through its 6 O, Mo3 shares edges with 2 Mo, and corners with 3 Tl and 4 Mo (Mo–O–Mo 144 to 180°).", "The relaxed crystal is itself among the listed phases, one from the Materials Project, and the Materials Project or the COD lists a sample in its space group.", "The magnetic order is undecided, since the lowest states are too close to rank with confidence.", "Occupations of the d shells' natural orbitals, out of 1 for each spin, with U = 2.7 eV on Mo: Mo1, 0.43, 0.42, 0.39, 0.38, 0.37 in both spins; Mo2, majority 0.68, 0.42, 0.38 × 2, 0.36 and minority 0.40, 0.36, 0.35 × 2, 0.26; Mo3, majority 0.54, 0.42, 0.37 × 2, 0.36 and minority 0.41, 0.38, 0.37, 0.36, 0.35.", "The electrons with a U may settle in several states, and this is the lowest that a search found in this cell.", "Any gap is under 0.05 eV, as the valence and conduction bands touch or nearly do.", "With spin–orbit coupling any gap is at most 0.05 eV.", "The crystal comes out as a metal with its U, which suits insulators: a U favours moments, and an order of charges or orbitals that would open a gap can be missed."]}, "run_times": {"relaxation_and_ground_state": ["The learned potential PET-MAD, first guess at the structure, which DFT may not use (43 atoms): 19 s on 4 vCPUs (AMD EPYC).", "Our DFT code, r²SCAN+U single point, 18 runs: from 11 s (43 atoms, 10 k-points, spin-polarised, light settings) to 2.1 min (43 atoms, 50 k-points, spin-polarised, light settings) on 16 vCPUs (AMD EPYC), summing to 12 min.", "Our DFT code, r²SCAN+U search for the lowest filling of the orbitals, 2 runs (43 atoms, 6 k-points, spin-polarised, light settings): 51 s to 11 min each on 4 vCPUs (AMD EPYC).", "Our DFT code, r²SCAN+U relaxation, 8 runs (spin-polarised): from 86 s (43 atoms, 135 k-points, 2 steps) to 5.6 min (86 atoms, 40 k-points, 7 steps) on 16 vCPUs (AMD EPYC), summing to 28 min.", "Our DFT code, r²SCAN+U single point (86 atoms, 25 k-points, spin-polarised, light settings): 4.1 min on 16 vCPUs (AMD EPYC).", "Our DFT code, r²SCAN+U single point with band energies, 3 runs (43 atoms, 200 k-points, spin-polarised): from 1.8 min (bands at 14 k-points) to 2.6 min (bands at 114 k-points) on 16 vCPUs (AMD EPYC), summing to 6.3 min.", "Our DFT code, r²SCAN+U single point with density of states (43 atoms, 36 k-points, 288-point k-mesh for the density of states, spin-polarised): 3.5 min on 16 vCPUs (AMD EPYC).", "Our DFT code, r²SCAN+U+SOC single point with density of states (43 atoms, 36 k-points, 288-point k-mesh for the density of states): 30 min on 16 vCPUs (AMD EPYC).", "Our DFT code, r²SCAN+U+SOC single point with band energies (43 atoms, 36 k-points, bands at 14 k-points): 2.1 min on 16 vCPUs (AMD EPYC).", "Together these used 24 vCPU-hours."]}}